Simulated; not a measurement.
{"formula": "CaGa2Bi", "space_group": "P4/mmm", "property": "orbital make-up of the electronic states", "method": {"name": "r²SCAN, with Löwdin's projections of the states", "program": "our DFT code", "known_error": "In our tests on 61 crystals, our DFT code and VASP agreed within 0.05 eV on a centre and 1 point on a share nine times in ten, but another choice of orbitals often changes a share by 10 to 60% of itself, and typically moves a centre by 0.1 eV, or by 0.3 for an early metal's d and 0.7 for a metal's p."}, "notes": ["Our DFT code projects the states on free atoms' orbitals, made orthogonal by Löwdin's method, and our own script averages over energy, so counts and shares are approximate.", "A shell's centre is the mean energy of the middle 80% of its filled states, over all its element's atoms, and its marks are the means around their 10% and 90% points. Its count includes its share of the bonds, so a formally empty shell has one too.", "Energies are from the Fermi level, and states are counted down to −17 eV. A shell may have gaps between its marks, so its centre is a mean and needn't be a level. Weight in a distant band can pull a mark far out, and the centre too.", "Densities of states are of both spins, and are converged to about 5%, except beside narrow peaks and in dips. Those at the Fermi level are averaged over about 0.1 eV, so beside a steep edge they take in its tail.", "The rest of the states lies in shells that aren't named, such as most elements' outer s, or in no orbital, as between the atoms. Most metals' empty p shells aren't projected on, so their neighbours' counts and shares take in part of that weight.", "The empty d shell of Ca is projected on for the shares, and not for the counts.", "The d shell of Ca is wide enough to take in part of the neighbours' states, so its weight at the Fermi level can be too high.", "These states are calculated without spin–orbit coupling, which would split Bi 6p."], "structure": {"cell": {"a": 4.564, "c": 4.646}, "sites": [["Ca", "1a", 0, 0, 0], ["Ga", "2e", 0, 0.5, 0.5], ["Bi", "1c", 0.5, 0.5, 0]], "relaxed_in": "r²SCAN", "starting_structure": "a calculated one from the Alexandria database"}, "values": {"filled_shells": {"Ga 4s": {"electrons_per_atom": 1.6, "centre_eV": -5.38, "lower_mark_eV": -7.7, "upper_mark_eV": -1.2}, "Ga 4p": {"electrons_per_atom": 2.0, "centre_eV": -2.92, "lower_mark_eV": null, "upper_mark_eV": -0.6}, "Bi 6s": {"electrons_per_atom": 1.7, "centre_eV": -10.95, "lower_mark_eV": -11.9, "upper_mark_eV": -5.4}, "Bi 6p": {"electrons_per_atom": 3.5, "centre_eV": -2.78, "lower_mark_eV": -6.5, "upper_mark_eV": -0.8}}, "states_at_the_fermi_level_per_eV_per_atom": 0.42, "mean_states_per_eV_per_atom_in_ranges_from_the_fermi_level": {"−1.5 to 0 eV": 0.43, "−0.3 to 0 eV": 0.38, "0 to 0.3 eV": 0.5, "0 to 1.5 eV": 0.43}, "shares_at_the_fermi_level_percent": {"Ga 4p": 44, "Bi 6p": 20, "Ca 3d": 17, "Ga 4s": 15, "Bi 6s": 2, "the rest": 3}, "states_at_the_fermi_level_per_eV_per_atom_of_its_element": {"Ca 3d": 0.28, "Ga 4s": 0.13, "Ga 4p": 0.37, "Bi 6s": 0.036, "Bi 6p": 0.33}}, "ground_state": {"method": "r²SCAN", "program": "our DFT code", "energy_above_hull_meV_per_atom": 187, "magnetic_order": "none"}, "notes_on_the_results": {"notes": ["Part of Ga 4p lies far down, among the s bands, which pull its lower mark down to −8.8 eV, so that isn't given as a value.", "Within 1.5 eV of the Fermi level the density of states, per eV and atom and averaged over about 0.1 eV, is highest (0.59) at +1.20 eV. Within 1.5 eV of the Fermi level it is lowest (0.29) at −0.45 eV."]}, "run_times": {"this_property": ["Our DFT code, r²SCAN single point with density of states, 2 runs (4 atoms, 8×8×8 k-mesh, 3,150-point k-mesh for the density of states): 15 s each on 4 vCPUs (AMD EPYC).", "Of these, the runs added for the analysis of the shells (methods run: r²SCAN) used 60 vCPU-seconds.", "Of these, the runs added for the analysis of the Fermi level (methods run: r²SCAN) used 60 vCPU-seconds.", "A calculation may also rest on runs that weren't added for it."]}}